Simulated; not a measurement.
{"formula": "Au8InAl2", "space_group": "C2/m", "property": "Bader charges", "method": {"name": "r²SCAN, with Bader's analysis of the density", "program": "our DFT code", "known_error": "In our tests on over 100 crystals, our DFT code's and VASP's mean charges of an element differed by 0.01 e in the median, and by about 0.3 e at most, in perchlorates, where our DFT code's match a calculation with all the electrons."}, "notes": ["Sites are numbered by element in the order of the structure's list, and are given only where an element's atoms differ by 0.05 e or more.", "A Bader charge is not an oxidation state: in a salt it's usually smaller, and in an alloy it also counts how the atoms share the space.", "Our own script averages the atoms' charges, and gives any maximum of the density on a bond between two like atoms of a non-metal or metalloid to those atoms.", "Electrons between the atoms, as in an electride, count as an atom's unless the density has a maximum there.", "The values leave out spin–orbit coupling."], "values": {"mean_charges_e": {"Au": -0.6, "In": 0.86, "Al": 1.98}, "charges_of_unlike_sites_e": {"Au1": -0.43, "Au2": -0.58, "Au3": -0.95, "Au4": -0.45}, "mean_basin_volumes_Å3": {"Au": 20.6, "In": 16.6, "Al": 6.3}}, "structure": {"cell": {"a": 15.702, "b": 3.896, "c": 6.622, "beta": 106.53}, "sites": [["Au", "4i", 0.0927, 0, 0.4521], ["Au", "4i", 0.1777, 0, 0.9352], ["Au", "4i", 0.3273, 0, 0.7404], ["Au", "4i", 0.4536, 0, 0.2669], ["In", "2a", 0, 0, 0], ["Al", "4i", 0.2919, 0, 0.3336]], "relaxed_in": "r²SCAN", "starting_structure": "a calculated one from the Alexandria database"}, "ground_state": {"method": "r²SCAN", "program": "our DFT code", "energy_above_hull_meV_per_atom": 23, "magnetic_order": "none"}, "run_times": {"this_property": ["Our DFT code, r²SCAN single point with Bader charges (11 atoms, 450 k-points): 18 s on 16 vCPUs (AMD EPYC)."]}}